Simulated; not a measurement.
{"formula": "LiNb3O8", "space_group": "Cm", "property": "refractive index and optical absorption", "method": {"name": "r²SCAN by independent particles, moved to HSE06's gap, without excitons, local fields, phonons or spin–orbit coupling", "program": "dft", "known_error": "In our tests on 54 crystals with direct gaps over 1.2 eV, it missed the refractive index measured below the gap by 3% on average, while Abbe numbers were about a quarter too high, and absorption near the edge was often only half the measured."}, "notes": ["The onsets share the error of HSE06's gap. In our tests on 25 oxides of early transition metals to which it gave 2 to 4 eV, HSE06 missed the measured gap, mostly an edge of absorption, by 0.4 eV on average, and was usually too wide.", "Coordinates of k are in the reciprocal axes of the conventional cell.", "The remaining notes are on the crystal's structure and ground state.", "The gap in r²SCAN is typically 20 to 30% too narrow, by our tests."], "structure": {"cell": {"a": 12.977, "b": 3.835, "c": 6.747, "beta": 107.84}, "sites": [["Li", "2a", 0, 0, 0], ["Nb", "2a", 0.0806, 0, 0.5609], ["Nb", "2a", 0.2819, 0, 0.0128], ["Nb", "2a", 0.3826, 0, 0.6104], ["O", "2a", 0.0473, 0, 0.2917], ["O", "2a", 0.1336, 0, 0.9101], ["O", "2a", 0.2365, 0, 0.6327], ["O", "2a", 0.3168, 0, 0.3038], ["O", "2a", 0.4239, 0, 0.9029], ["O", "2a", 0.5433, 0, 0.5917], ["O", "2a", 0.8038, 0, 0.9876], ["O", "2a", 0.9201, 0, 0.6017]], "relaxed_in": "r²SCAN", "starting_structure": "a calculated one from the Alexandria database"}, "values": {"refractive_index_at_long_wavelengths": 2.09, "electronic_permittivity": 4.38, "refractive_index_at_589_nm": 2.16, "refractive_index_at_589_nm_by_polarisation": {"at 4° from a": 2.06, "along b": 2.14, "nearly perpendicular to the ab plane": 2.27}, "birefringence_at_long_wavelengths": 0.183, "birefringence_at_589_nm": 0.207, "abbe_number": 24, "onset_of_direct_absorption_at_1_per_μm_eV": 4.28, "onset_above_band_gap_eV": 0.44, "onset_of_direct_absorption_at_10_per_μm_eV": 4.71, "direct_absorption_at_589_nm_per_μm": 0, "efficiency_of_an_ideal_solar_cell_0.5_μm_thick_by_direct_absorption_percent": 0.0}, "ground_state": {"method": "r²SCAN", "program": "dft", "energy_above_hull_meV_per_atom": 63, "magnetic_order": "none"}, "notes_on_the_results": {"notes": ["Every transition is moved up by 1.07 eV, which makes the least direct gap 3.88 eV, as in HSE06. The band gap in HSE06 is 3.85 eV, and without phonons nothing is absorbed between the two.", "The transition across r²SCAN's least direct gap, at a point near k = (0.62, 0.44, −0.37), is forbidden or nearly so: its Kane energy 2|p|²/m is under 0.01 eV. The first transition at that point whose mean Kane energy is 1 eV or more lies 2.09 eV higher.", "Direct absorption that is under 1 per μm, but can still matter in a thick piece, begins at the least direct gap of 3.88 eV.", "Some polarisation reaches 1 per μm at 4.24 eV, and at 4.49 eV all of them do, a spread of 0.25 eV. The first polarisation lies at 5° from a and the last at 12° from a, 18° apart.", "Up to 11 eV, the mean ε₂, smoothed, has 5 peaks, of which the lowest in energy and the most prominent are 6.1 at 5.9 eV, 6.3 at 6.6 eV, 6.3 at 7.3 eV and 4.4 at 9.4 eV.", "The remaining notes are on the crystal's structure and ground state.", "The crystal lies 63 meV per atom above another structure of this formula, a measured one (COD 9015591) in space group P2_1/c."]}, "run_times": {"this_property": ["HSE06 single point with band energies (12 atoms, 72 k-points, bands at 7 k-points): 29 s on 16 vCPUs (AMD EPYC).", "r²SCAN single point with independent-particle optics, 2 runs (12 atoms, 120 k-points): 28 s (1 k-point for the optics, 35 empty bands) and 8.9 min (51 empty bands) on 4 vCPUs (AMD EPYC).", "Together these used 45 vCPU-minutes."]}}